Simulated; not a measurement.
{"formula": "Zn(OH)F", "space_group": "Pnma", "property": "lattice thermal conductivity", "of": {"temperature_K": 600}, "method": {"name": "the phonons' Boltzmann equation with three-phonon, four-phonon and isotope scattering, and wave-like tunnelling between branches, on forces from r²SCAN", "program": "The DFT code, phono3py 4.13 and FourPhonon 1.3, with our own scripts for the force constants", "known_error": "In our tests near 300 K, some in PBEsol, crystals that were too anharmonic for this method or had imaginary modes came out at 0.3 to 4 times the measured value."}, "notes": ["Wavevectors q are in the reciprocal axes of the conventional cell.", "The remaining notes are on the crystal's structure and ground state.", "A real form can lie above another if it is made at high pressure or temperature. DFT can also misrank two forms, as r²SCAN puts rutile above anatase, and hcp Co above bcc.", "The gap in r²SCAN is typically 20 to 30% too narrow, by our tests."], "caution": "Some of these results are doubtful; see the notes after them.", "structure": {"cell": {"a": 10.312, "b": 3.127, "c": 4.63}, "sites": [["Zn", "4c", 0.1286, 0.25, 0.0153], ["O", "4c", 0.4462, 0.25, 0.29], ["H", "4c", 0.4213, 0.25, 0.0884], ["F", "4c", 0.3007, 0.25, 0.7811]], "relaxed_in": "r²SCAN", "starting_structure": "a measured one from the Crystallography Open Database"}, "values": {"conductivity_W_per_m_K": null}, "ground_state": {"method": "r²SCAN", "program": "dft", "energy_above_hull_meV_per_atom": 25, "magnetic_order": "none"}, "notes_on_the_results": {"notes": ["The conductivity isn't settled, since in displacements as large as thermal motion's at 600 K the cubic forces are 30.4% of the harmonic ones, and we trust force constants of the lattice at rest only up to 30%. The fitted force constants give no imaginary phonon.", "The calculation gives its phonons a mean width of 21.3% of their frequencies, counting none as over 100%, which is too wide for the method, whose limit is 8%. That width may be the method's error, since the crystal has stiff bonds, with phonons up to 3713 cm⁻¹, and where such bonds swing, as in a molecular ion, this method can overstate four-phonon scattering. Without four-phonon scattering, whose calculated rates are unsure once they are so high, the mean width would be 7.7%. The solution itself came to 2.39 W/(m K), as a mean over directions. That and the figures below may be far off, and count as no values. In our tests, crystals that were too anharmonic mostly came out at 0.4 to 0.9 times their measured conductivities, but CuI at 4 times. The force constants were fitted to the forces in 86 randomly displaced supercells, with Born charges found by perturbation theory with r²SCAN.", "By direction, the solution came to 2.08 W/(m K) along a, 2.70 along b and 2.40 along c.", "The heat capacity is 3.75 MJ/(m³ K). In displacements as large as classical thermal motion's, the cubic forces are 30% of the harmonic ones. The strongest bonds set that figure, which says little of a loosely held atom. Over all the modes, most of which carry little heat, the phonons' widths are on average 21.3% of their frequencies, and would be 7.7% without four-phonon scattering. Four-phonon collisions make 22% of the scattering of those that carry the heat.", "Half of the heat is carried by phonons below 64 cm⁻¹, and nine tenths below 184, in a spectrum that reaches 3713 and whose widest gap runs from 916 to 3664. Half is carried by free paths of over 5.9 nm, in modes that hold 0.93% of the heat capacity. Half is carried by phonons that are faster than 2.6 km/s, and half by those that live longer than 2.1 ps. These medians follow whichever modes still carry the heat, so more scattering can raise them.", "By frequency, in steps of 50 cm⁻¹ from zero, the shares of the heat are 35, 37, 12, 7, 3 and 1%, with 4% above 300. By branch, counted from the lowest at each wavevector, the first 6 carry 18, 23, 22, 6, 6 and 2%, and the other 42 together 22%.", "These are the 8 modes with the largest shares of the heat on this mesh of 585 wavevectors, each with its number of equivalent wavevectors, its frequency, speed and lifetime, and their joint share: branch 3 at q = (0, 0, 1/9), ×2, 36 cm⁻¹, 4.4 km/s, 14 ps, 3.4%; branch 2 at q = (1/5, 0, 1/9), ×4, 27 cm⁻¹, 2.6 km/s, 23 ps, 3.2%; branch 3 at q = (1/5, 0, 0), ×2, 37 cm⁻¹, 5.7 km/s, 10 ps, 3.1%; branch 3 at q = (0, 1/13, 0), ×2, 50 cm⁻¹, 5.9 km/s, 6.1 ps, 2.9%; branch 3 at q = (0, 1/13, 1/9), ×4, 57 cm⁻¹, 5.2 km/s, 3.9 ps, 2.3%; branch 3 at q = (1/5, 1/13, 0), ×4, 60 cm⁻¹, 5.6 km/s, 3.1 ps, 2.0%; branch 2 at q = (0, 1/13, 1/9), ×4, 33 cm⁻¹, 2.9 km/s, 10 ps, 1.9%; branch 1 at q = (1/5, 1/13, 1/9), ×8, 33 cm⁻¹, 2.5 km/s, 7.8 ps, 1.8%. The modes nearest Γ also stand for the longer waves that the mesh misses, so their shares, and those of the lowest frequencies, depend on the mesh. The four-phonon rates are sampled at random, so the lifetime and share of a mode that is scattered mostly that way can be far off.", "It would be 21% higher without four-phonon scattering, the same with one isotope of each element, and the same by relaxation times, which treat every collision as resisting the flow. Tunnelling between modes gives 39% of it, or 0.94 W/(m K), which is left out of the shares of the heat above. Our own correction for the longest sound waves, which phono3py's mesh samples poorly, gives 8% of the conductivity. In grains of 100 nm, whose walls scatter every phonon, it is 2.20 W/(m K), or 92% as much. That includes 0.94 W/(m K) of tunnelling, which was calculated again with the walls' scattering added to the modes' widths. Of the heat in those grains, tunnelling aside, half is carried below 71 cm⁻¹ and nine tenths below 197, and the lowest three branches carry 59%. With tunnelling, the conductivity within such a grain is 1.89 W/(m K) along a, 2.51 along b and 2.20 along c. Tunnelling isn't calculated again for the mean values without four-phonon scattering and with one isotope of each element, but is held at 0.94 W/(m K).", "By the fitted force constants, the lowest optical mode at Γ is 72 cm⁻¹, moving the atoms mostly along b, with 77% of its kinetic energy on Zn and 19% on O; and the lowest mode of the waves that double the cell, at q = (1/2, 0, 0), is 44 cm⁻¹, moving the atoms mostly along b, with 68% of its kinetic energy on Zn, 16% on O and 15% on F. A mode can be low because its atoms are heavy, so these shares needn't show which atom is held most loosely.", "At 600 K its phonons are strongly damped. Heat then also shifts their frequencies, which is left out, and can change the value by a third or more. The widths and the four-phonon share may be too high, and the conductivity too low, since the crystal has stiff bonds, with phonons up to 3713 cm⁻¹, and where such bonds swing, as in a molecular ion, this method can overstate four-phonon scattering. Hydrogen's zero-point motion is large, and its effect on the force constants is left out. In our test, r²SCAN gave LiH 1.5 times its measured conductivity, and NaH 3 times a pressed pellet's.", "A separate calculation of its harmonic spectrum, by frozen waves, found no imaginary mode at its own wavevectors.", "The remaining notes are on the crystal's structure and ground state.", "The crystal lies 25 meV per atom above another structure of this formula, one built by analogy with a form of CdOHF, in space group P2_12_12_1."]}, "run_times": {"this_property": ["Drawing of randomly displaced supercells: 2 s on 4 vCPUs (AMD EPYC).", "r²SCAN single point, 66 runs: from 6 s (64 atoms, 12 k-points) to 13 s (80 atoms, 2×2×2 k-mesh) on 16 vCPUs, summing to 9.5 min.", "r²SCAN single point, 24 runs: from 13 s (48 atoms, 8 k-points) to 21 s (80 atoms, 4 k-points) on 4 vCPUs (AMD EPYC), summing to 6.4 min.", "r²SCAN DFPT permittivity and Born charges with their ground state (16 atoms, 64 k-points, further k-points of its own for the field's response): 18 s on 16 vCPUs (AMD EPYC).", "phono3py and FourPhonon, phonon Boltzmann transport with three-phonon scattering and randomly sampled four-phonon processes, after a fit of force constants to given forces (16 atoms, 585 three-phonon q-points): 5.8 min on 16 vCPUs (AMD EPYC).", "Together these used 4.6 vCPU-hours."]}}